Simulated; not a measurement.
{"material": "amorphous Al₇₄Si₁₈Y₈ oxide", "family": "amorphous high-κ oxides", "design": {"base": "Al", "second": "Si", "second_percent": 18, "third": "Y", "third_percent": 8, "fourth": null, "fourth_percent": 0, "nitrogen": 0}, "nominal_atomic_percent": {"Al": 28.57, "O": 61.39, "Si": 6.95, "Y": 3.09}, "method": "One cell of this glass, which learned potentials quenched from the melt and DFT then relaxed. One cell's values scatter about the glass's. Springs kept the hot anions from pairing. So fast a quench leaves more disorder than a real glass has, and the composition may really crystallise or unmix. VASP then calculated the cells in r²SCAN+rVV10 at one k-point, without spin. A cell counts as relaxed if no force is over 0.15 eV/Å. A learned potential proposes how the ions follow a strain or a field, and directions in which it slides are pinned. That can leave one cell's modulus a fifth too high. The moduli are Voigt's averages, an upper bound. Neighbours are counted within 1.32 times the cation's usual distance to its three nearest anions, and their means are over the cations. The mean bond length averages each kind of bond's median. The formation energy is from the elements' crystals and molecules, whose runs had their own cutoff and k-meshes, with no correction. The electrons' responses are plain r²SCAN's. The spectrum is of independent electrons on a finer mesh, with the empty bands raised by HSE06's shift. Tauc's line is fitted where α is 30,000 to 200,000 per cm, and no gap is given where it ends well below the cells' lowest transitions. The index is at 633 nm, from ε∞ in a finite field, with that spectrum's dispersion.", "check_against_measurements": {"summary": "Against measurements on dense films and bulk glasses of oxides and oxynitrides, this method's mean error, and its root-mean-square error in a change, were: density 1% low and 5% (45 cases); Young's modulus 18% low and 21% (29 cases); index 1% high and 3% (34 cases); dielectric constant κ 3% low and 37% (76 cases); Tauc gap 13% low and 23% (31 cases, and 1 with no value). Over amorphous materials of all sorts, they were 1% high and 2% for 50 bond lengths, and 1% high and 13% for 53 coordination numbers. No formation energy or thermal conductivity was compared.", "properties": {"density": {"bar": "met", "least_change_taken_as_resolved": "12%"}, "Young's modulus": {"bar": "missed, with an error in a change of 21% (23% among films), against a bar of 11% and 64% for predicting no change", "least_change_taken_as_resolved": "26%"}, "refractive index": {"bar": "missed, with an error in a change of 4.1% among films, against a bar of 3.5% and 19% for predicting no change", "least_change_taken_as_resolved": "7%"}, "dielectric constant κ": {"bar": "missed, with an error in a change of 37% (45% among films), against a bar of 15% and 90% for predicting no change", "least_change_taken_as_resolved": "57%"}, "Tauc gap": {"bar": "missed, with an error in a change of 23%, against a bar of 9% and 39% for predicting no change", "least_change_taken_as_resolved": "26%"}, "mean bond length": {"bar": "missed, with an error in a change of 2.7% among films, against a bar of 2% and 22% for predicting no change", "least_change_taken_as_resolved": "4%"}, "mean coordination number": {"bar": "missed, with an error in a change of 13% (15% among films), against a bar of 10% and 69% for predicting no change", "least_change_taken_as_resolved": "17%"}}}, "atoms_in_the_cell": {"Al": 29, "O": 62, "Si": 7, "Y": 3}, "density_g_per_cm3": 3.348, "youngs_modulus_gpa": 155.999, "mean_coordination": 4.897, "mean_bond_length_angstrom": 1.868, "formation_energy_ev_per_atom": -3.231, "static_dielectric_constant": 8.526, "refractive_index": 1.69, "tauc_gap_ev": 6.257, "bulk_modulus_gpa": 120.025, "shear_modulus_gpa": 60.777, "electronic_dielectric_constant": 2.813, "hse06_gap_between_levels_at_gamma_ev": 5.89, "failures": [], "structure_from_the_learned_potential": {"cubic_cell_side_angstrom": 10.362, "positions_angstrom": {"Al": [[9.201, 8.647, 4.778], [3.403, 0.184, 4.417], [1.427, 0.514, 9.076], [3.372, 4.725, 9.279], [0.339, 1.21, 1.187], [3.148, 5.436, 1.861], [8.501, 5.518, 0.29], [7.728, 6.31, 4.84], [3.904, 1.978, 9.391], [5.388, 5.093, 5.404], [6.508, 5.832, 8.014], [5.888, 10.239, 0.971], [8.752, 3.056, 5.107], [3.128, 0.368, 1.389], [3.918, 7.894, 2.5], [8.492, 0.844, 9.478], [6.528, 6.528, 2.408], [4.282, 2.709, 1.846], [9.797, 5.773, 3.249], [10.074, 8.991, 7.853], [7.323, 3.798, 2.895], [6.666, 2.548, 7.241], [2.951, 6.833, 7.023], [6.54, 9.145, 4.004], [2.447, 5.491, 4.715], [9.012, 3.926, 8.151], [3.677, 2.964, 6.564], [5.342, 7.064, 10.098], [0.514, 4.276, 0.774]], "O": [[3.239, 3.872, 2.613], [4.635, 1.24, 0.642], [4.181, 3.539, 0.122], [3.256, 0.344, 8.649], [3.993, 1.251, 5.99], [10.176, 0.977, 9.905], [8.299, 10.086, 4.222], [7.81, 2.258, 3.769], [4.268, 9.388, 1.515], [0.941, 4.983, 3.804], [6.656, 8.735, 0.318], [6.61, 0.075, 2.618], [10.086, 5.719, 1.476], [5.654, 7.867, 3.123], [9.211, 0.826, 2.011], [3.089, 3.22, 8.227], [7.481, 8.086, 5.108], [10.068, 9.61, 6.139], [10.126, 2.001, 5.23], [3.963, 5.995, 5.83], [4.2, 8.256, 9.411], [1.848, 7.831, 1.546], [10.11, 7.255, 7.703], [2.181, 1.351, 0.166], [2.102, 5.085, 0.431], [5.343, 9.744, 7.523], [9.944, 4.5, 9.666], [5.49, 2.225, 8.523], [0.107, 8.403, 3.55], [8.532, 9.491, 8.75], [1.378, 10.31, 1.997], [2.816, 8.988, 3.63], [9.495, 6.697, 5.241], [2.697, 3.765, 5.354], [5.923, 3.065, 2.148], [3.075, 8.554, 7.053], [8.106, 4.054, 1.32], [10.127, 4.699, 6.97], [8.664, 4.521, 4.085], [5.117, 9.87, 4.837], [3.446, 1.339, 2.951], [8.186, 2.334, 8.617], [6.732, 5.848, 6.277], [4.98, 5.605, 8.91], [1.738, 0.641, 4.908], [6.235, 5.231, 3.776], [7.994, 3.5, 6.57], [6.756, 6.15, 0.712], [0.982, 9.132, 9.049], [6.745, 1.126, 6.23], [8.962, 7.282, 10.124], [0.606, 2.856, 1.758], [3.165, 6.396, 3.348], [2.423, 6.07, 8.503], [5.33, 3.577, 6.283], [8.189, 6.706, 3.066], [6.748, 7.431, 8.641], [4.36, 6.582, 1.21], [0.839, 1.043, 7.485], [7.139, 0.932, 0.178], [1.549, 6.47, 5.959], [7.63, 4.842, 8.926]], "Si": [[3.942, 9.266, 8.213], [5.374, 0.344, 6.242], [0.049, 6.186, 6.525], [7.766, 8.245, 9.596], [1.403, 8.83, 2.738], [0.521, 0.744, 5.962], [8.044, 0.792, 3.048]], "Y": [[0.974, 7.048, 9.979], [6.546, 3.1, 10.332], [1.612, 2.778, 3.738]]}}, "structure_relaxed_by_dft": {"cubic_cell_side_angstrom": 10.353, "positions_angstrom": {"Al": [[9.187, 8.629, 4.782], [3.404, 0.18, 4.42], [1.424, 0.518, 9.071], [3.362, 4.725, 9.269], [0.34, 1.211, 1.187], [3.154, 5.426, 1.849], [8.494, 5.511, 0.281], [7.726, 6.292, 4.837], [3.901, 1.985, 9.387], [5.383, 5.082, 5.394], [6.5, 5.82, 8.001], [5.872, 10.23, 0.968], [8.743, 3.052, 5.107], [3.121, 0.366, 1.39], [3.91, 7.884, 2.487], [8.476, 0.843, 9.474], [6.53, 6.526, 2.401], [4.279, 2.7, 1.856], [9.788, 5.762, 3.246], [10.064, 8.986, 7.854], [7.317, 3.794, 2.895], [6.67, 2.543, 7.243], [2.955, 6.839, 7.009], [6.533, 9.129, 4.001], [2.448, 5.486, 4.703], [9.014, 3.922, 8.143], [3.673, 2.96, 6.564], [5.34, 7.057, 10.082], [0.513, 4.272, 0.775]], "O": [[3.235, 3.868, 2.614], [4.621, 1.244, 0.641], [4.176, 3.545, 0.128], [3.254, 0.351, 8.646], [3.992, 1.251, 5.987], [10.16, 0.973, 9.897], [8.283, 10.062, 4.211], [7.804, 2.256, 3.77], [4.258, 9.377, 1.5], [0.937, 4.975, 3.806], [6.636, 8.722, 0.316], [6.589, 0.076, 2.616], [10.078, 5.716, 1.475], [5.648, 7.862, 3.103], [9.2, 0.823, 2.009], [3.082, 3.217, 8.225], [7.466, 8.065, 5.105], [10.048, 9.602, 6.141], [10.11, 1.991, 5.222], [3.967, 5.994, 5.822], [4.204, 8.245, 9.387], [1.845, 7.832, 1.542], [10.104, 7.252, 7.697], [2.168, 1.35, 0.174], [2.1, 5.077, 0.427], [5.347, 9.741, 7.52], [9.935, 4.487, 9.657], [5.487, 2.225, 8.518], [0.105, 8.406, 3.559], [8.522, 9.487, 8.747], [1.373, 10.315, 2.014], [2.824, 8.98, 3.623], [9.489, 6.691, 5.236], [2.7, 3.765, 5.35], [5.921, 3.056, 2.153], [3.07, 8.565, 7.03], [8.103, 4.055, 1.324], [10.132, 4.692, 6.969], [8.648, 4.521, 4.093], [5.112, 9.857, 4.833], [3.453, 1.331, 2.954], [8.179, 2.332, 8.611], [6.73, 5.833, 6.266], [4.975, 5.596, 8.896], [1.739, 0.632, 4.907], [6.228, 5.229, 3.77], [7.991, 3.502, 6.569], [6.749, 6.14, 0.708], [0.983, 9.129, 9.049], [6.751, 1.129, 6.22], [8.952, 7.275, 10.113], [0.601, 2.855, 1.763], [3.163, 6.389, 3.336], [2.42, 6.072, 8.488], [5.327, 3.572, 6.282], [8.188, 6.696, 3.061], [6.747, 7.42, 8.622], [4.347, 6.579, 1.191], [0.84, 1.048, 7.482], [7.122, 0.931, 0.18], [1.556, 6.468, 5.947], [7.631, 4.843, 8.92]], "Si": [[3.939, 9.267, 8.2], [5.378, 0.345, 6.234], [0.058, 6.182, 6.518], [7.753, 8.239, 9.585], [1.4, 8.827, 2.745], [0.519, 0.738, 5.958], [8.027, 0.788, 3.044]], "Y": [[0.972, 7.046, 9.972], [6.534, 3.11, 10.327], [1.612, 2.77, 3.74]]}}, "run_times": ["melt and quench on the learned potential PET-MAD-S 1.6 (with VASP's single points, to correct its pressure), 6 runs (101 atoms): 3,451 to 6,630 s each on 4 vCPUs (AMD EPYC, Intel Xeon).", "r²SCAN+rVV10 relaxation in VASP, 6 runs (101 atoms): 196 to 473 s each on 16 vCPUs (AMD EPYC, Intel Xeon).", "r²SCAN response to a field in VASP, 4 runs (101 atoms): 560 to 1,079 s each on 16 vCPUs (AMD EPYC, Intel Xeon).", "r²SCAN+rVV10 force constants in VASP, 4 runs (101 atoms): 417 to 732 s each on 16 vCPUs (AMD EPYC).", "r²SCAN+rVV10 elastic constants in VASP, 6 runs (101 atoms): 600 to 957 s each on 16 vCPUs (AMD EPYC, Intel Xeon).", "HSE06 levels in VASP, 4 runs (101 atoms): 144 to 192 s each on 16 vCPUs (AMD EPYC).", "r²SCAN optical spectrum in VASP, 4 runs (101 atoms): 335 to 661 s each on 16 vCPUs (AMD EPYC, Intel Xeon)."]}